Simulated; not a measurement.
{"material": "Pm-3m YMg(111) on P2₁/c MoO₂(010)", "family": "joints between two conductors", "design": {"substrate": "MoO2", "film": "YMg", "fit": 1}, "method": "One abrupt interface between two stoichiometric slabs in vacuum, at 0 K, with the film strained to the substrate. Indices are on the axes of each space group's standard setting. Each crystal was relaxed beforehand in r²SCAN+rVV10 in VASP. The learned potential PET-MAD ranked its faces and endings, and with D3 chose the arrangement, and but for magnetic metals and some other magnets set the film's thinning and inner displacements and each slab's far face, which DFT holds as they are. r²SCAN+rVV10 in our DFT code (PAW, 480 eV, dipole correction) relaxed up to 6 Å on each side of the interface, and the same atoms of each slab alone, for up to three pairs of endings. The values are those of the pair with the highest work of separation less the cost of its two cuts, which is the potential's less what the bare slabs gain in DFT.", "check_against_measurements": {"summary": "The works were compared with published values for 30 pairs. The 6 pairs of solid elements, whose values rest on estimated surface energies, were 0.27 J/m² off (root mean square), but the 24 of a metal on a carbide, nitride or boride, mostly measured as liquid drops and then raised by 28% (the median by which the solid metals' calculated surface energies exceed their liquids' measured surface tensions), were 1.3 J/m² too high on average, and their differences hardly beat predicting none (1.15 against 1.26 J/m²). The work functions of 41 faces, nearly all of elements, were 0.31 eV off, and 0.11 eV too low on average. Works between other compounds, and the distance, are unchecked. About a fifth of the library was added after this comparison: most of its magnets, ordered alloys and semimetals, every crystal of over 24 atoms, and those with Pr, Nd or a noble gas.", "properties": {"work of separation": {"bar": "missed, with an error in a change of 1.18 J/m², against a bar of 0.45 and 1.44 for predicting no change", "least_change_taken_as_resolved": "1.45 J/m²"}, "contact potential": {"bar": "missed, with an error in a change of 0.41 eV, against a bar of 0.30 and 0.82 for predicting no change", "least_change_taken_as_resolved": "0.45 eV"}}}, "warnings": ["MoO₂ is taken to have no magnetic order, and so has no spin here, whether or not r²SCAN would give it a moment.", "Nothing tests how far the two crystals would react in time, or whether this interface could be grown. Other faces, endings or oxygen contents can give very different values."], "caution": "Some of these results are doubtful; see the notes after them.", "substrate": {"formula": "MoO2", "space_group": "P2_1/c", "lattice_lengths_A": [5.534, 4.865, 5.636], "face": "(010)", "cells_in_the_ending": 1, "outer_planes_before_relaxing": "O₂, Mo₂ at 1.1 Å, O₂ at 2.1 Å, O₂ at 2.5 Å", "on_the_relaxed_bare_face": "each element's outermost atom lies at a depth of 0.0 Å for O and 1.3 Å for Mo", "bare_work_function_eV": 6.12}, "film": {"formula": "YMg", "space_group": "Pm-3m", "lattice_lengths_A": [3.802, 3.802, 3.802], "face": "(111)", "cells_in_the_ending": 1, "outer_planes_before_relaxing": "Y, Mg at 1.1 Å, Y at 2.2 Å", "on_the_relaxed_bare_face": "each element's outermost atom lies at a depth of 0.0 Å for Y and 0.8 Å for Mg", "note": "The lattice lengths are the unstrained crystal's, and the bare levels the strained film's.", "bare_work_function_eV": 2.9}, "fit": "1 cell of YMg(111) on 1 of MoO₂(010), with [1-10] along [100], in 27.0 Å² and 42 atoms; the film is strained by +4.9% and +2.6% in the plane and −0.8% along its normal", "values": {"work_of_separation_J_per_m2": 4.11, "shortest_distance_across_A": 2.07, "contact_potential_eV": -3.22}, "standard_errors": {}, "definitions": {"work_of_separation_J_per_m2": "The energy to part the interface into two relaxed slabs, with the film still strained.", "shortest_distance_across_A": "The shortest distance between an atom of the substrate and one of the film.", "contact_potential_eV": "The film's work function less the substrate's, on the bare faces that join."}, "search": ["the learned potential PET-MAD, with D3's dispersion, relaxed 32 placings of 2 pairs of endings, and has a work of separation of 3.82 J/m² for this one", "MoO₂ ends, before relaxing and in one cell of its face, in O₂, Mo₂ at 1.1 Å, O₂ at 2.1 Å, O₂ at 2.5 Å", "YMg ends, before relaxing and in one cell of its face, in Y, Mg at 1.1 Å, Y at 2.2 Å"], "other_endings": ["in the same DFT with YMg ending in Mg, Y at 1.1 Å, Mg at 2.2 Å, which ranks 1.18 J/m² behind: contact potential −2.79 eV and work of separation 2.94 J/m², with a bare work function of 3.34 eV for YMg and Mg–O nearest across (its joined cell's furthest atom, of Y, moved 0.21 Å)"], "bonding": "shortest distance across 2.07 Å (Mg–O, the film's atom first); contacts within 1.17 times their covalent radii and 0.7 Å of both atoms' shortest: Mg–O 7.4 per nm² at 2.07–2.08 Å, Y–O 26.0 per nm² at 2.16–2.37 Å, Y–Mo 7.4 per nm² at 2.73–2.74 Å", "structure": {"cell_A": [[5.534, 0.0, 0.0], [-2.699, 4.871, 0.0], [0.0, 0.0, 38.4]], "symbols": "O O Mo Mo O O O O Mo Mo O O O O Mo Mo O O O O Mo Mo O O O O Mo Mo O O Mg Y Mg Y Mg Y Mg Y Mg Y Mg Y", "substrate_atoms": 30, "positions_from_the_learned_potential_A": [[0.16, 0.01, 7.14], [-0.85, 2.7, 7.44], [4.91, 1.09, 8.49], [-1.97, 3.77, 8.59], [3.24, 1.94, 9.35], [1.83, 4.24, 9.42], [0.45, 1.83, 9.81], [-0.8, 4.43, 9.88], [2.06, 1.38, 10.9], [0.75, 3.48, 10.97], [3.64, 0.44, 11.85], [2.39, 3.04, 11.96], [0.96, 0.59, 12.27], [-0.49, 2.87, 12.35], [4.86, 1.04, 13.31], [-2.03, 3.83, 13.38], [3.29, 1.98, 14.28], [1.84, 4.25, 14.37], [0.42, 1.83, 14.75], [-0.83, 4.4, 14.85], [2.11, 1.4, 15.7], [0.8, 3.49, 15.78], [3.63, 0.47, 16.66], [2.44, 3.05, 16.82], [1.09, 0.6, 17.33], [-0.33, 2.98, 17.58], [-0.11, 1.31, 18.74], [3.29, 3.78, 18.43], [3.6, 2.09, 19.72], [2.13, 4.52, 19.95], [4.71, 0.99, 31.26], [1.94, 2.65, 30.22], [-0.82, 4.29, 29.52], [4.68, 1.04, 28.25], [1.92, 2.67, 27.09], [-0.83, 4.31, 26.1], [4.66, 1.06, 25.01], [1.9, 2.7, 23.96], [-0.8, 4.4, 22.77], [4.64, 1.16, 21.61], [1.82, 2.6, 20.68], [2.93, 0.09, 18.67]], "relaxed_positions_A": [[0.16, 0.01, 7.14], [-0.85, 2.7, 7.44], [4.91, 1.09, 8.49], [-1.97, 3.77, 8.59], [3.24, 1.94, 9.35], [1.83, 4.24, 9.42], [0.45, 1.83, 9.81], [-0.8, 4.43, 9.88], [2.06, 1.38, 10.9], [0.75, 3.48, 10.97], [3.64, 0.44, 11.85], [2.39, 3.04, 11.96], [0.96, 0.59, 12.27], [-0.49, 2.87, 12.35], [4.86, 1.04, 13.31], [-2.03, 3.83, 13.38], [3.3, 1.98, 14.27], [1.85, 4.24, 14.37], [0.42, 1.83, 14.74], [-0.82, 4.41, 14.85], [2.1, 1.39, 15.7], [0.79, 3.47, 15.8], [3.65, 0.48, 16.61], [2.43, 3.01, 16.88], [1.08, 0.58, 17.29], [-0.28, 3.02, 17.54], [-0.13, 1.33, 18.68], [3.32, 3.83, 18.43], [3.6, 2.17, 19.74], [2.05, 4.54, 19.92], [4.73, 1.02, 31.31], [1.97, 2.67, 30.28], [-0.79, 4.31, 29.57], [4.7, 1.06, 28.31], [1.94, 2.69, 27.14], [-0.81, 4.33, 26.16], [4.68, 1.08, 25.07], [1.92, 2.73, 24.01], [-0.78, 4.42, 22.87], [4.67, 1.18, 21.58], [1.81, 2.64, 20.69], [2.92, 0.19, 18.63]], "largest_force_eV_per_A": 0.01}, "notes_on_the_results": {"warnings": ["The joined cell has rearranged, moving an atom of Y in YMg by 1.6 Å, and another search could end elsewhere.", "The crystals have begun to react or mix, and the values include that. These atoms have lost at least half of their shortest bonds to their own crystal, and are bonded to the other: 1 Y of YMg (from Mg to O)."]}, "run_times": ["structure search with the learned potential PET-MAD and D3 (42 atoms): 185 s on 16 vCPUs (AMD EPYC).", "r²SCAN+rVV10 relaxation of a slab in our DFT code, 5 runs (12 to 42 atoms): 17 to 168 s each on 16 vCPUs (AMD EPYC, Intel Xeon).", "r²SCAN+rVV10 single point of a slab in our DFT code, 5 runs (12 to 42 atoms): 8 to 145 s each on 16 vCPUs (AMD EPYC, Intel Xeon)."]}